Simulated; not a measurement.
{"material": "α-In₂Se₃-type Ga₂Te₃ (fourfold side down) on α-In₂Se₃-type Ga₂Te₃ (fourfold side up), parallel", "series": ["One layer on α-In₂Se₃-type Ga₂Te₃ (fourfold side up), parallel, on a common lattice: the upper layer changes", "α-In₂Se₃-type Ga₂Te₃ (fourfold side down) on one layer, parallel, on a common lattice: the lower layer changes", "Bilayers of one compound, of α-In₂Se₃'s type, with a centre of inversion: the compound changes"], "method": "Plane-wave PAW DFT in VASP, with static nuclei and a dipole correction, for a free-standing stack. It's relaxed in r²SCAN+rVV10 at 480 eV and 9×9 k-points, and again in each of rev-vdW-DF2, optB86b-vdW and LDA, on that method's own lattice. The lattice is the lone layer's. HSE06-D3(BJ) gives single points on the r²SCAN+rVV10 structures, at 350 eV and 6×6 k-points. Levels are generalised Kohn–Sham ones, on the mesh and the lines of symmetry, or for HSE06 on its mesh and at the main method's edges and valleys. Spin–orbit coupling is left out unless it's named, and starts with spin were tried in r²SCAN+rVV10. Each layer's type of structure is assumed, and it may never have been made in that form. The whole upper layer is shifted along the cell's long diagonal, and at each shift only its mean place in the plane is held. Each stacking keeps its symmetry, which in the hollows is threefold. Barriers and stresses are read from a Fourier series through those energies and slopes. Real bilayers switch by moving their walls, so the barrier gives no coercive field. Where a gap is closed, or so small that the smearing lets charge cross it, those k-points are too few. So unless a doubt says otherwise, the levels there, and any step and moved electrons, are from single points with 30×30 k-points and a smearing of 0.01 eV. Two hollows whose steps are subtracted share those settings. A stacking's energy is also from those points if both it and the first hollow have one. The structures, modes, binding energies, sliding curves and barriers keep the usual settings. The FFT grids are set by hand, so that compared runs share them, and VASP warns wherever one is under its accurate size.", "definitions": "In the eclipsed stacking the facing anions lie over each other, and the hollow ones are a third and two thirds of the cell's long diagonal from it. A stacking's letters are its planes' sites from the bottom, with capitals for the anions and a space between layers. Two layers are parallel if the sites run the same way from the first plane of each to its second. The binding energy is against the layers alone on the same lattice, per area of one interface, and a spacing is between the facing planes of atoms.", "known_errors": ["Against measurements, r²SCAN+rVV10's mean absolute error, as a share of their mean, is 16% for the steps of BN's and four dichalcogenides' parallel stacks of 2 to 6 layers (chiefly Wang et al., arXiv:2108.07659, and Cao et al., arXiv:2407.20303; 14 values, mostly too low; 18% in changes between like cases, with 13 of 16 the right way; mark met); 2.8% for a BN bilayer's steps up to 1.7 GPa (arXiv:2609.30491; 5 values, mostly too high; 13% in changes between like cases, with 10 of 10 the right way; mark met); 6% for the splittings at K between the layers of WSe₂ (2 values; 36% in changes between like cases, with 1 of 1 the right way; mark met); 7% for bilayers' shear modes (10 values, mostly too low; 29% in changes between like cases, with 4 of 4 the right way; mark met); 6% for their breathing modes (7 values, mostly too low; 48% in changes between like cases, with 5 of 5 the right way; mark met); 51% for a shear wall's width in WS₂ (Weston et al., arXiv:1911.12664, who don't define it; 1 value, too high; mark missed); 0.3% for hexagonal layers' lattice constants, against their bulk crystals' (11 values, mostly too high; 2.2% in changes between like cases, with 53 of 53 the right way; mark met); 1.6% for the distances between layers' middles, against their bulk crystals' (13 values, mostly too high; 3.4% in changes between like cases, with 67 of 67 the right way; mark met). The marks are our own, and were set beforehand.", "Barriers and binding energies weren't checked against measurements. In an early sample of these bilayers, the bridge's energy differs from the RPA's by 6% (40 cases, and 30% at worst) in r²SCAN+rVV10, and by 77% (40 cases, mostly above, and 124% at worst) in HSE06-D3(BJ). Neither the RPA nor HSE06-D3(BJ) has its own spacings, on which that energy depends steeply.", "The LDA has no long-range dispersion. Its binding energies in an early sample of bilayers differ from r²SCAN+rVV10's by 34% (144 cases, mostly below, and 50% at worst).", "In an early sample, Quantum ESPRESSO differs from VASP by 7% (47 cases, mostly below, and at worst −9.9 against +1.9 mV) in the step, and 11% (56 cases, mostly below, and 18% at worst) in the bridge's energy. Each such percentage is the sum of the differences' sizes over the sum of the values'. A later case can differ by more than the sample's worst.", "A Janus layer's own step differs between the codes through Quantum ESPRESSO's potentials, which were made for PBE. In one MoSSe layer its step is 11% under VASP's with PseudoDojo's and 5% over with SG15's, while harder potentials move VASP's by under 2%.", "Band edges and gaps weren't checked against measurements. These methods' gaps, HSE06's included, are usually under a free layer's quasiparticle gap.", "Sliding needn't be the easiest way out of a hollow, since a layer of this type can also change into its β form. "], "doubts": ["Some of these results are doubtful; see the notes after them."], "layers_from_the_bottom": [{"layer": "α-In₂Se₃-type Ga₂Te₃ (fourfold side up)", "structure": "of α-In₂Se₃'s type", "r²SCAN+rVV10": {"own_lattice_constant_A": 4.093, "strain_percent": 0.0, "size_of_its_own_step_V": 0.88}}, {"layer": "α-In₂Se₃-type Ga₂Te₃ (fourfold side down)", "structure": "of α-In₂Se₃'s type", "r²SCAN+rVV10": {"own_lattice_constant_A": 4.093, "strain_percent": 0.0, "size_of_its_own_step_V": 0.88}}], "symmetry": "The pair has a centre of inversion at every shift, so no stacking has a dipole, and it isn't a sliding ferroelectric.", "lattice_constant_A": {"r²SCAN+rVV10": 4.093, "rev-vdW-DF2": 4.119, "optB86b-vdW": 4.109, "LDA": 4.038}, "binding_energy_in_the_lower_hollow_meV_per_A2": {"r²SCAN+rVV10": 15.68, "LDA": 11.2}, "stackings": {"first hollow": {"sites": "AcBbA BaAcB", "spacing_A": {"r²SCAN+rVV10": 3.558, "rev-vdW-DF2": 3.442, "optB86b-vdW": 3.435, "LDA": 3.302}, "upward_force_left_on_the_upper_layer_eV_per_A_per_cell": {"HSE06-D3(BJ)": -0.12}, "shear_mode_of_rigid_layers_per_cm": {"r²SCAN+rVV10": 10.2, "optB86b-vdW": 10.6, "LDA": 11.5}, "breathing_mode_of_rigid_layers_per_cm": {"r²SCAN+rVV10": 18.8, "rev-vdW-DF2": 19.2, "optB86b-vdW": 19.4, "LDA": 20.7}, "gap_eV": {"r²SCAN+rVV10": 0.363, "LDA": 0.015, "HSE06": 0.697}, "valence_and_conduction_edges_against_the_vacuum_above_eV": {"r²SCAN+rVV10": [-5.375, -5.012], "LDA": [-5.222, -5.207], "HSE06": [-5.551, -4.854]}, "their_places": {"r²SCAN+rVV10": ["0.30 of the way from Γ to M, with 50% and 50% on the layers from the bottom", "0.96 of the way from Γ to M, with 50% and 50% on the layers from the bottom"], "rev-vdW-DF2 with spin–orbit coupling": ["Γ, with 50% and 50% on the layers from the bottom", "0.93 of the way from Γ to M, with 50% and 50% on the layers from the bottom"], "HSE06": ["0.30 of the way from Γ to M, with 50% and 50% on the layers from the bottom", "0.96 of the way from Γ to M, with 50% and 50% on the layers from the bottom"]}}, "second hollow": {"sites": "AcBbA CbBaC", "energy_over_the_first_hollow_meV_per_cell": {"r²SCAN+rVV10": -2.62, "LDA": -10.46, "HSE06-D3(BJ)": -13.72}, "spacing_A": {"r²SCAN+rVV10": 3.497, "rev-vdW-DF2": 3.325, "optB86b-vdW": 3.325, "LDA": 3.183}, "upward_force_left_on_the_upper_layer_eV_per_A_per_cell": {"HSE06-D3(BJ)": -0.127}, "shear_mode_of_rigid_layers_per_cm": {"r²SCAN+rVV10": 11.2, "optB86b-vdW": 12.6, "LDA": 14.0}, "breathing_mode_of_rigid_layers_per_cm": {"r²SCAN+rVV10": 17.8, "rev-vdW-DF2": 18.4, "optB86b-vdW": 18.5, "LDA": 19.4}, "gap_eV": {"r²SCAN+rVV10": 0.327, "LDA": -0.04, "HSE06": 0.661}, "valence_and_conduction_edges_against_the_vacuum_above_eV": {"r²SCAN+rVV10": [-5.372, -5.045], "LDA": [-5.217, -5.257], "HSE06": [-5.548, -4.887]}, "their_places": {"r²SCAN+rVV10": ["0.30 of the way from Γ to M, with 50% and 50% on the layers from the bottom", "M, with 50% and 50% on the layers from the bottom"], "rev-vdW-DF2 with spin–orbit coupling": ["Γ, with 50% and 50% on the layers from the bottom", "M, with 50% and 50% on the layers from the bottom"], "HSE06": ["0.30 of the way from Γ to M, with 50% and 50% on the layers from the bottom", "M, with 50% and 50% on the layers from the bottom"]}}, "bridge": {"sites": "midway between the hollows", "energy_over_the_first_hollow_meV_per_cell": {"LDA": 19.48}, "spacing_A": {"LDA": 3.426}}, "eclipsed": {"sites": "AcBbA AcCbA", "energy_over_the_first_hollow_meV_per_cell": {"r²SCAN+rVV10": 87.21, "LDA": 85.68, "HSE06-D3(BJ)": 150.7}, "spacing_A": {"r²SCAN+rVV10": 4.324, "rev-vdW-DF2": 4.218, "optB86b-vdW": 4.209, "LDA": 4.168}, "upward_force_left_on_the_upper_layer_eV_per_A_per_cell": {"HSE06-D3(BJ)": -0.09}}}, "sliding_between_the_hollows": {"methods_agree_on_the_lower_hollow": "yes"}, "r²SCAN+rVV10_along_the_long_diagonal": {"shift_from_the_eclipsed_stacking_A": [0.0, 1.182, 2.363, 4.136, 4.726], "energy_meV_per_cell": [87.21, 14.09, 0.0, -1.27, -2.62], "spacing_A": [4.324, 3.614, 3.558, 3.525, 3.497]}, "r²SCAN+rVV10_structure_in_the_second_hollow": {"cell_A": [[3.5448, -2.0466, 0.0], [3.5448, 2.0466, 0.0], [0.0, 0.0, 31.0]], "fractional_positions": {"Te": "0.0000 0.0000 0.2215; 0.3333 0.3333 0.3214; 0.0000 0.0000 0.4436; 0.6667 0.6667 0.5564; 0.3333 0.3333 0.6786; 0.6667 0.6667 0.7785", "Ga": "0.6667 0.6667 0.2660; 0.3333 0.3333 0.4035; 0.3333 0.3333 0.5965; 0.0000 0.0000 0.7340"}}, "notes_on_the_results": {"doubts": ["In rev-vdW-DF2, rev-vdW-DF2 with spin–orbit coupling, optB86b-vdW and LDA the gap in the first hollow is under 0.15 eV, or closed (bands that overlap can show as a negative gap, or as a small positive one). So small a gap is rough, since the k-mesh and the smearing can move it by a few hundredths of an eV or more.", "In rev-vdW-DF2, rev-vdW-DF2 with spin–orbit coupling, optB86b-vdW and LDA the gap in the second hollow is under 0.15 eV, or closed (bands that overlap can show as a negative gap, or as a small positive one). So small a gap is rough, since the k-mesh and the smearing can move it by a few hundredths of an eV or more.", "A layer's own planes slip into another stacking at these shifts from the eclipsed one, with these energies a cell over the first hollow: in r²SCAN+rVV10 at 3.0 Å (−129 meV), 3.5 Å (−162 meV) and 5.9 Å (−190 meV); in rev-vdW-DF2 at 3.0 Å (−89 meV) and 5.9 Å (−162 meV); in optB86b-vdW at 3.0 Å (−64 meV) and 5.9 Å (−138 meV); in LDA at 5.8 Å (−50 meV). Holding its mean place shears it, which can set that off. Those points are left out below, and where one lies between the hollows no barrier, stress or wall is given. In the hollows the layers may keep their form only by symmetry.", "In LDA a layer's own planes begin to slip between the hollows, and may give way between the sampled shifts, so no barrier, stress or wall is given."]}, "run_times": ["r²SCAN+rVV10 relaxation in VASP, 3 runs (5 atoms): 165 to 634 s each on 8 vCPUs (Intel Xeon).", "r²SCAN+rVV10 relaxation in VASP, 18 runs (10 atoms): 513 to 2,035 s each on 16 vCPUs (AMD EPYC, Intel Xeon).", "r²SCAN+rVV10 single point and bands in VASP, 2 runs (10 atoms): 314 to 315 s each on 32 vCPUs (AMD EPYC).", "r²SCAN+rVV10 single points in VASP, 2 runs (10 atoms): 774 to 809 s each on 16 vCPUs (AMD EPYC, Intel Xeon).", "rev-vdW-DF2 relaxation in VASP, 5 runs (5 to 10 atoms): 84 to 602 s each on 8 vCPUs (AMD EPYC, Intel Xeon).", "rev-vdW-DF2 relaxation in VASP, 5 runs (10 atoms): 410 to 1,763 s each on 16 vCPUs (AMD EPYC, Intel Xeon).", "rev-vdW-DF2 single point and bands in VASP, 2 runs (10 atoms): 227 to 236 s each on 16 vCPUs (AMD EPYC, Intel Xeon).", "rev-vdW-DF2 single point and bands with spin–orbit coupling in VASP, 4 runs (10 atoms): 623 to 2,428 s each on 32 vCPUs (AMD EPYC, Intel Xeon).", "rev-vdW-DF2 single point and bands in VASP, 2 runs (10 atoms): 333 to 440 s each on 32 vCPUs (Intel Xeon).", "rev-vdW-DF2 single points in VASP, 2 runs (10 atoms): 630 to 649 s each on 8 vCPUs (AMD EPYC, Intel Xeon).", "optB86b-vdW relaxation in VASP, 5 runs (5 to 10 atoms): 79 to 371 s each on 8 vCPUs (AMD EPYC).", "optB86b-vdW relaxation in VASP, 6 runs (10 atoms): 1,060 to 1,843 s each on 16 vCPUs (AMD EPYC, Intel Xeon).", "optB86b-vdW single point and bands in VASP, 2 runs (10 atoms): 213 to 353 s each on 16 vCPUs (AMD EPYC).", "optB86b-vdW single point and bands in VASP, 2 runs (10 atoms): 180 to 313 s each on 32 vCPUs (AMD EPYC, Intel Xeon).", "optB86b-vdW single points in VASP, 2 runs (10 atoms): 634 to 723 s each on 8 vCPUs (AMD EPYC).", "LDA relaxation in VASP, 5 runs (5 to 10 atoms): 42 to 334 s each on 8 vCPUs (AMD EPYC).", "LDA relaxation in VASP, 5 runs (10 atoms): 289 to 1,692 s each on 16 vCPUs (AMD EPYC).", "LDA single point and bands in VASP, 2 runs (10 atoms): 204 s each on 16 vCPUs (AMD EPYC).", "LDA single point and bands in VASP, 2 runs (10 atoms): 223 to 1,267 s each on 32 vCPUs (AMD EPYC).", "LDA single points in VASP, 2 runs (10 atoms): 456 to 480 s each on 8 vCPUs (AMD EPYC).", "HSE06-D3(BJ) single point in VASP, 4 runs (10 atoms): 653 to 1,519 s each on 32 vCPUs (AMD EPYC, Intel Xeon).", "r²SCAN+rVV10 single points with spin in VASP, 2 runs (10 atoms): 840 to 1,008 s each on 16 vCPUs (AMD EPYC).", "r²SCAN+rVV10 single points of the layers, together and alone, in VASP, 2 runs (10 atoms): 291 to 382 s each on 16 vCPUs (AMD EPYC).", "r²SCAN+rVV10 relaxation in VASP, 2 runs (10 atoms): 1,751 to 1,968 s each on 32 vCPUs (AMD EPYC, Intel Xeon)."]}